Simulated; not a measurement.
{"layers_of": "CH3", "formula": "CH3", "series": "Only the coverage changes.", "face": "C54-TiSi₂(131)", "about": "Part of a network of reactions for the thermal atomic layer deposition of TiSi2 on itself. The slab was cut from the crystal at rev-vdW-DF2's lattice (a = 4.805, b = 8.267, c = 8.541 Å), and is 7.5 Å thick, with its lowest 50% of atoms held and Si and Ti outermost. In rev-vdW-DF2 its surface energy is 10% above that of the lowest face that was tried, (111), at chemical potentials midway between those of the film's equilibria with its two neighbouring solids. In rev-vdW-DF2's tests of this slab with Cl, CO and an adatom, a finer k-mesh than the energies' moved an energy of adsorption by up to 0.01 eV (0.8%), a wider cell (where the site was the same) by 0.008 eV (0.5%), and more held layers by 0.01 eV (0.7%), where the percentages are of those energies' mean size. By rev-vdW-DF2's static energies this ending would take up more Si even at the film's Si-poor limit, so a lone fragment here binds to a face that would probably be partly covered. The film is taken to be this form of the crystal, though it may grow in another, or be amorphous.", "method": "Plane-wave PAW DFT in our DFT code. rev-vdW-DF2 made the structures and vibrations, from starts that learned potentials proposed, and r²SCAN+rVV10, optB88-vdW and RPBE are single points on those structures. optB88-vdW is close kin to rev-vdW-DF2, so their agreement shows little. RPBE has no dispersion, so it binds large fragments too weakly, to the slab and to each other. A star marks what is adsorbed. Energies are electronic, with no zero-point energy unless they say so. PET-MAD ran with D3 dispersion. The slab is Ti24Si48, with its lowest 36 atoms held, in a cell of 1.11 nm² by 25 Å, with a dipole correction. Its k-mesh is 2×2 shifted for structures and 3×3 shifted for energies, which are extrapolated from a Gaussian smearing of 0.2 eV. Each energy had a search for lower electronic states. rev-vdW-DF2's also tested for a magnet, and the other methods have spin only where it found one. Each layer is the lowest that was found with every copy whole and touching the slab, and with no atom of the slab over about 1.8 Å from its site. It has to repeat with the cell, so an order that doesn't fit is missed. Copies may not come within bonding distance, of about 1.25 single bonds, except by metal, Si or B atoms, or as bare P. Nothing here tests a layer against breaking up, or against a compound of the film.", "known_errors": ["Against 9 binding energies of H, O and small molecules on Ru, Rh and Ir, derived from measurements, the mean absolute error was 0.33 eV (29% of the mean size) in rev-vdW-DF2, 0.49 (43%) in r²SCAN+rVV10, 0.33 (29%) in optB88-vdW and 0.29 (25%) in RPBE. In rev-vdW-DF2, all of them were too strong. RPBE's error is mostly that of NH₃ and two alkanes, which it binds too weakly or not at all. In rev-vdW-DF2, 7 differences between them of over 0.2 eV (0.61 on average) were 25% off, and 100% had the right sign. So rev-vdW-DF2 missed our pass mark (0.2 eV and 25%, with differences under 50% off and 85% right in sign). Trends between faces are barely tested. No measured case had a halogen, a precursor or a large ligand, or was on Mo or a compound.", "Against the 7 densest layers seen in vacuum on Ru and Rh, the mean absolute error was 0.10 of a layer (17% of the mean size) in rev-vdW-DF2, 0.14 (23%) in r²SCAN+rVV10, 0.10 (17%) in optB88-vdW and 0.08 (14%) in RPBE. Ours end where one more molecule binds by under 30 kT, partly at assumed temperatures, and Cl's and Br's were 56% and 31% too dense in rev-vdW-DF2, though slow sticking may limit the measured ones. Against 2 measured falls of binding with coverage on Ru, the mean absolute error was 0.18 eV (41% of the mean size) in rev-vdW-DF2, 0.15 (34%) in r²SCAN+rVV10, 0.18 (40%) in optB88-vdW and 0.07 (16%) in RPBE. So rev-vdW-DF2 met our pass mark (20% in the layers, and 0.2 eV and 50% in the falls). No measured case was of a large ligand, or on Mo or a compound.", "For 42 random fragments and faces, a search twice as long from another seed differed by 0.010 eV a copy on average over 216 counts (4% of their mean change with coverage), and 0.24 at worst, where no atom of the slab had moved by over 0.8 Å. Where one had, it was 0.037 eV a copy on average over 69 counts (11% of their mean change with coverage), and 0.23 at worst.", "In 54 random cases with no spin in the narrower cells, VASP's r²SCAN+rVV10 gave the changes in a copy's mean energy with coverage within 0.011 eV of this program's on average (2.4% of their mean size), and 0.05 eV at worst."], "search": "At each count the learned potential PET-MAD began 80 to 96 relaxations, of ordered and random arrangements and of changes to the lowest. Another learned potential also ranked the lowest, with short anneals. DFT relaxed up to 5 of each count, and a lower one may exist.", "reaction": "CH3(g) → CH3*", "how_to_read": "A further copy's energy is the mean for those added since the row before. Structures have z from the clean slab's highest atom, and leave out H. Distances between copies leave out H. Only the last listed copy vibrates, with everything else still, and it needn't be a typical one.", "clean_face_in_rev-vdW-DF2": {"sides_Å": [[11.3, 0.0], [-0.33, 9.78]], "repeats_of_its_smallest_cell": 3, "work_function_eV": 4.38, "highest_atoms_Å": "Si 7.23 2.15 -2.34; Si 3.25 8.67 -2.34; Si 10.89 5.41 -2.34; Ti 9.73 1.04 -2.31; Ti 5.75 7.56 -2.31; Ti 2.09 4.30 -2.31; Si 4.61 3.26 -2.24; Si 0.95 0.00 -2.24; Si 8.27 6.52 -2.24; Si 8.34 4.55 -0.61; Si 4.68 1.29 -0.61; Si 0.70 7.81 -0.61; Ti 10.79 3.55 -0.62; Ti 7.13 0.28 -0.62; Ti 3.15 6.81 -0.62; Si 1.98 2.47 -0.55; Si 9.29 8.99 -0.55; Si 5.63 5.73 -0.55; Si 11.26 1.05 -0.03; Si 7.28 7.57 -0.03; Si 3.62 4.31 -0.03; Ti 6.21 3.27 -0.07; Ti 2.55 0.00 -0.07; Ti 9.87 6.53 -0.07; Si 8.75 2.11 0.00; Si 4.76 8.63 0.00; Si 1.10 5.37 0.00"}, "layers": [{"copies": 1, "per_nm²": 0.9, "each_further_copy_eV": {"rev-vdW-DF2": -2.33, "r²SCAN+rVV10": -2.25, "optB88-vdW": -2.3, "RPBE": -1.8, "range": "0.53 eV, 24% of their mean size (0.08 eV without RPBE)", "signs": "agree"}, "in_rev-vdW-DF2": {"copies_by_their_bonds": {"C to 1 Si": 1}, "bonds_to_the_slab_Å": {"C–Si": "1.93"}, "mean_bader_charge_e": -0.68, "work_function_eV": 4.18, "largest_move_of_a_slab_atom_Å": 0.14, "the_last_copy's_wavenumbers_cm-1": "146 170 241 494 719 747 1245 1325 1420 2643 2959 3025", "structure_Å": "C 4.25 3.77 1.76"}}, {"copies": 3, "per_nm²": 2.7, "each_further_copy_eV": {"rev-vdW-DF2": -2.3, "r²SCAN+rVV10": -2.19, "optB88-vdW": -2.27, "RPBE": -1.76, "range": "0.54 eV, 25% of their mean size (0.11 eV without RPBE)", "signs": "agree"}, "mean_of_all_copies_eV": {"rev-vdW-DF2": -2.31, "r²SCAN+rVV10": -2.21, "optB88-vdW": -2.28, "RPBE": -1.77}, "in_rev-vdW-DF2": {"copies_by_their_bonds": {"C to 1 Si": 3}, "bonds_to_the_slab_Å": {"C–Si": "1.94"}, "to_the_nearest_other_copy_Å": "4.90", "mean_bader_charge_e": -0.69, "work_function_eV": 3.89, "largest_move_of_a_slab_atom_Å": 0.14, "the_last_copy's_wavenumbers_cm-1": "149 171 223 489 715 746 1247 1319 1418 2647 2957 3022", "structure_Å": "C 4.27 3.78 1.78; C 0.61 0.52 1.78; C 7.92 7.04 1.78"}}, {"copies": 6, "per_nm²": 5.4, "each_further_copy_eV": {"rev-vdW-DF2": -2.26, "r²SCAN+rVV10": -2.16, "optB88-vdW": -2.22, "RPBE": -1.65, "range": "0.61 eV, 29% of their mean size (0.10 eV without RPBE)", "signs": "agree"}, "mean_of_all_copies_eV": {"rev-vdW-DF2": -2.28, "r²SCAN+rVV10": -2.18, "optB88-vdW": -2.25, "RPBE": -1.71}, "in_rev-vdW-DF2": {"copies_by_their_bonds": {"C to 1 Si and 1 Ti": 3, "C to 1 Si": 3}, "bonds_to_the_slab_Å": {"C–Si": "1.95 to 1.96", "C–Ti": "2.66 to 2.67"}, "to_the_nearest_other_copy_Å": "3.37", "mean_bader_charge_e": -0.7, "work_function_eV": 3.49, "largest_move_of_a_slab_atom_Å": 0.26, "the_last_copy_is_bonded": "C to 1 Si", "the_last_copy's_wavenumbers_cm-1": "168 212 329 472 701 737 1251 1310 1414 2630 2942 3013", "structure_Å": "C 7.99 7.01 1.73; C 5.59 9.37 1.72; C 4.33 3.75 1.73; C 0.67 0.49 1.73; C 9.58 2.85 1.73; C 1.93 6.11 1.72"}}, {"copies": 8, "per_nm²": 7.2, "each_further_copy_eV": {"rev-vdW-DF2": -1.85, "r²SCAN+rVV10": -1.74, "optB88-vdW": -1.85, "RPBE": -1.19, "range": "0.66 eV, 40% of their mean size (0.11 eV without RPBE)", "signs": "agree"}, "mean_of_all_copies_eV": {"rev-vdW-DF2": -2.17, "r²SCAN+rVV10": -2.07, "optB88-vdW": -2.15, "RPBE": -1.58}, "in_rev-vdW-DF2": {"copies_by_their_bonds": {"C to 1 Si": 4, "C to 1 Si and 2 Ti; H to 1 Ti": 1, "C to 2 Ti": 1, "C to 1 Si; H to 1 Ti": 1, "C to 1 Ti": 1}, "bonds_to_the_slab_Å": {"C–Si": "1.93 to 1.97", "C–Ti": "2.16 to 2.62", "H–Ti": "2.13 to 2.15"}, "to_the_nearest_other_copy_Å": "3.21 to 3.35", "mean_bader_charge_e": -0.64, "work_function_eV": 3.72, "largest_move_of_a_slab_atom_Å": 0.29, "the_last_copy_is_bonded": "C to 1 Si", "the_last_copy's_wavenumbers_cm-1": "160 184 307 490 722 740 1201 1388 1406 2932 3018 3037", "structure_Å": "C 1.95 6.11 1.66; C 7.68 1.64 1.38; C 10.19 4.75 1.61; C 7.96 7.16 1.79; C 4.24 3.82 1.74; C 2.74 0.48 2.20; C 5.01 8.38 2.11; C 10.85 0.69 1.92"}}, {"copies": 9, "per_nm²": 8.1, "each_further_copy_eV": {"rev-vdW-DF2": -1.48, "r²SCAN+rVV10": -1.33, "optB88-vdW": -1.5, "RPBE": -0.78, "range": "0.72 eV, 57% of their mean size (0.17 eV without RPBE)", "signs": "agree"}, "mean_of_all_copies_eV": {"rev-vdW-DF2": -2.1, "r²SCAN+rVV10": -1.99, "optB88-vdW": -2.08, "RPBE": -1.49}, "in_rev-vdW-DF2": {"copies_by_their_bonds": {"C to 1 Si": 4, "C to 1 Ti": 2, "C to 1 Si and 2 Ti; H to 1 Ti": 1, "C to 2 Ti": 1, "C to 1 Si; H to 1 Ti": 1}, "bonds_to_the_slab_Å": {"C–Si": "1.93 to 1.97", "C–Ti": "2.15 to 2.64", "H–Ti": "2.07 to 2.14"}, "to_the_nearest_other_copy_Å": "3.00 to 3.29", "mean_bader_charge_e": -0.61, "work_function_eV": 4.02, "largest_move_of_a_slab_atom_Å": 0.32, "the_last_copy_is_bonded": "C to 1 Ti", "the_last_copy's_wavenumbers_cm-1": "198 231 341 374 500 588 1110 1390 1412 2889 2958 2997", "structure_Å": "C 1.87 6.36 1.64; C 7.72 1.45 1.35; C 10.24 4.75 1.61; C 8.04 7.19 1.80; C 3.37 3.78 1.88; C 2.75 0.41 2.19; C 5.05 8.40 2.11; C 10.88 0.64 1.90; C 6.38 4.03 2.18"}}, {"copies": 10, "per_nm²": 9.0, "each_further_copy_eV": {"rev-vdW-DF2": -1.2, "r²SCAN+rVV10": -1.09, "optB88-vdW": -1.17, "RPBE": -0.3, "range": "0.90 eV, 96% of their mean size (0.11 eV without RPBE)", "signs": "agree"}, "mean_of_all_copies_eV": {"rev-vdW-DF2": -2.01, "r²SCAN+rVV10": -1.9, "optB88-vdW": -1.99, "RPBE": -1.37}, "in_rev-vdW-DF2": {"copies_by_their_bonds": {"C to 1 Si": 4, "C to 1 Si and 1 Ti; H to 1 Ti": 3, "C to 1 Ti": 2, "C to 2 Ti": 1}, "bonds_to_the_slab_Å": {"C–Si": "1.92 to 2.00", "C–Ti": "2.18 to 2.57", "H–Ti": "2.04 to 2.09"}, "to_the_nearest_other_copy_Å": "2.96 to 3.15", "mean_bader_charge_e": -0.61, "work_function_eV": 4.0, "largest_move_of_a_slab_atom_Å": 0.41, "the_last_copy_is_bonded": "C to 1 Si", "the_last_copy's_wavenumbers_cm-1": "214 277 361 470 724 745 1209 1410 1422 2950 3019 3066", "structure_Å": "C 3.84 7.95 1.31; C 9.88 8.36 1.49; C 11.12 1.62 2.00; C 2.68 0.56 2.24; C 6.39 3.86 2.20; C 6.95 7.30 1.94; C 7.88 1.21 1.45; C 3.40 3.85 1.88; C 9.82 4.90 1.57; C 1.35 6.00 2.21"}}, {"copies": 11, "per_nm²": 10.0, "mean_of_all_copies_eV": {"rev-vdW-DF2": -1.94, "r²SCAN+rVV10": -1.83, "optB88-vdW": -1.93, "RPBE": -1.29}, "in_rev-vdW-DF2": {"copies_by_their_bonds": {"C to 1 Si": 4, "C to 1 Si and 1 Ti; H to 1 Ti": 3, "C to 1 Ti": 2, "C to 2 Ti": 1, "C to 1 Si and 2 Ti; H to 1 Ti; H to 2 Ti": 1}, "bonds_to_the_slab_Å": {"C–Si": "1.91 to 1.99", "C–Ti": "2.17 to 2.65", "H–Ti": "1.99 to 2.11"}, "to_the_nearest_other_copy_Å": "2.93 to 3.21", "mean_bader_charge_e": -0.63, "work_function_eV": 3.95, "largest_move_of_a_slab_atom_Å": 1.39, "the_last_copy_is_bonded": "C to 1 Si and 1 Ti; H to 1 Ti", "the_last_copy's_wavenumbers_cm-1": "245 278 299 451 702 751 1269 1342 1432 2813 2994 3065", "structure_Å": "C 6.90 7.31 1.99; C 11.35 2.31 1.62; C 8.22 1.29 1.51; C 9.72 4.95 1.56; C 1.71 9.75 2.24; C 1.39 5.94 2.16; C 3.82 7.99 1.24; C 5.27 0.41 2.83; C 6.47 3.90 2.14; C 3.47 3.78 1.83; C 9.86 8.38 1.45"}}, {"copies": 12, "per_nm²": 10.9, "mean_of_all_copies_eV": {"rev-vdW-DF2": -1.79, "r²SCAN+rVV10": -1.68, "optB88-vdW": -1.78, "RPBE": -1.12}, "in_rev-vdW-DF2": {"copies_by_their_bonds": {"C to 1 Si": 5, "C to 1 Si and 1 Ti; H to 1 Ti": 3, "C to 1 Ti": 2, "C to 1 Si and 2 Ti; H to 1 Ti": 2}, "bonds_to_the_slab_Å": {"C–Si": "1.92 to 2.00", "C–Ti": "2.17 to 2.66", "H–Ti": "1.96 to 2.11"}, "to_the_nearest_other_copy_Å": "2.76 to 3.13", "mean_bader_charge_e": -0.64, "work_function_eV": 3.79, "largest_move_of_a_slab_atom_Å": 1.57, "the_last_copy_is_bonded": "C to 1 Si and 2 Ti; H to 1 Ti", "the_last_copy's_wavenumbers_cm-1": "269 304 335 447 600 860 1212 1306 1510 2530 2843 2947", "structure_Å": "C 0.66 6.66 2.98; C 10.86 1.44 2.26; C 7.10 6.99 1.75; C 6.51 3.88 2.26; C 9.72 8.39 1.43; C 2.14 3.59 2.33; C 7.76 1.40 1.28; C 3.53 5.88 1.62; C 1.95 9.57 2.15; C 4.36 2.14 1.04; C 5.03 8.98 2.17; C 10.25 4.84 1.53"}}, {"copies": 13, "per_nm²": 11.8, "mean_of_all_copies_eV": {"rev-vdW-DF2": -1.64, "r²SCAN+rVV10": -1.52, "optB88-vdW": -1.61, "RPBE": -0.94}, "in_rev-vdW-DF2": {"copies_by_their_bonds": {"C to 1 Si": 5, "C to 1 Si and 1 Ti; H to 1 Ti": 3, "C to 1 Ti": 2, "C to 2 Ti": 1, "C to 1 Si and 1 Ti; H to 1 Ti; H to 2 Ti": 1, "C to 1 Si and 2 Ti; H to 1 Ti": 1}, "bonds_to_the_slab_Å": {"C–Si": "1.88 to 1.99", "C–Ti": "2.23 to 2.63", "H–Ti": "1.89 to 2.10"}, "to_the_nearest_other_copy_Å": "2.79 to 3.03", "mean_bader_charge_e": -0.64, "work_function_eV": 3.85, "largest_move_of_a_slab_atom_Å": 1.2, "the_last_copy_is_bonded": "C to 1 Si and 1 Ti; H to 1 Ti", "the_last_copy's_wavenumbers_cm-1": "301 337 408 519 710 832 1305 1328 1460 2830 2978 3071", "structure_Å": "C 10.85 1.42 2.10; C 9.65 4.93 1.50; C 3.80 4.81 2.09; C 0.99 6.75 2.44; C 4.43 2.09 1.16; C 2.28 0.19 2.26; C 3.82 7.85 1.24; C 9.78 8.32 1.38; C 7.81 1.46 1.24; C 6.69 3.82 2.36; C 5.73 -0.24 2.90; C 7.04 7.15 1.92; C 1.00 4.06 1.63"}}, {"copies": 14, "per_nm²": 12.7, "mean_of_all_copies_eV": {"rev-vdW-DF2": -1.45, "r²SCAN+rVV10": -1.33, "optB88-vdW": -1.42, "RPBE": -0.74}, "in_rev-vdW-DF2": {"copies_by_their_bonds": {"C to 1 Si": 6, "C to 1 Ti": 3, "C to 1 Si and 1 Ti; H to 1 Ti": 2, "C to 2 Ti; H to 1 Ti": 1, "C to 1 Si and 2 Ti; H to 1 Ti (×2)": 1, "C to 1 Si and 2 Ti; H to 1 Ti; H to 2 Ti": 1}, "bonds_to_the_slab_Å": {"C–Si": "1.88 to 1.97", "C–Ti": "2.27 to 2.66", "H–Ti": "1.86 to 2.10"}, "to_the_nearest_other_copy_Å": "2.77 to 2.99", "mean_bader_charge_e": -0.62, "work_function_eV": 4.22, "largest_move_of_a_slab_atom_Å": 1.16, "the_last_copy_is_bonded": "C to 1 Si", "the_last_copy's_wavenumbers_cm-1": "293 377 466 490 746 777 1230 1432 1435 2957 3044 3071", "structure_Å": "C 9.46 2.92 2.86; C 2.28 0.61 2.48; C 8.25 5.40 1.24; C 2.26 7.81 1.48; C 7.73 8.12 2.11; C 6.32 3.29 2.50; C 4.98 9.09 2.10; C 0.08 4.74 1.16; C -0.80 10.24 1.79; C 5.12 6.06 2.21; C 7.80 1.27 1.13; C 4.35 1.91 0.96; C -0.80 6.98 2.54; C 2.81 4.17 1.97"}}], "denser_layers": "With 15 copies PET-MAD's relaxations left no such layer: two copies came within bonding distance (59 starts); one of the slab's atoms left its site (4 starts); a copy broke up (1 start). DFT didn't try that count. Beyond 13 in the cell further copies are unbound against CH3(g) in every method, so those rows are forced packings. A real layer may saturate well before that, or take up more by rebuilding the face further.", "lower_structures": ["In rev-vdW-DF2, with 13 in the cell, a start in which two copies came within bonding distance ended 2.22 eV a cell lower, so that layer is at best metastable.", "In rev-vdW-DF2, with 14 in the cell, a start in which two copies came within bonding distance ended 3.27 eV a cell lower, so that layer is at best metastable."], "whether_the_methods_agree_on_further_copies": {"margin_eV": 0.05, "on_each_member's_sign": {"agree": 6, "disagree": 0}, "on_each_pair's_order": {"agree": 13, "disagree": 0, "too_close_to_tell": 2}}, "doubts": ["Some of these results are doubtful; see the notes after them."], "notes_on_the_results": {"doubts": ["With 11, 12, 13, 14 in the cell, atoms of the slab move by up to 1.6 Å, which the listed structures don't show. So those energies include a lifting of atoms or a rebuilding of the face, which wasn't searched for itself. They can lie several eV a cell above the lowest, so no further copy's energy is listed between such a row and the next."]}, "run_times": ["a search for a fragment's layers with the learned potential PET-MAD (132 atoms): 7,319 s on 16 vCPUs (Intel Xeon).", "anneals by molecular dynamics, and relaxations with a learned potential, and not DFT, 10 runs (76 to 128 atoms): 79 to 137 s each on one shared H100.", "relaxations with a learned potential, and not DFT, 10 runs (76 to 128 atoms): 1 to 4 s each on one shared H100.", "rev-vdW-DF2 relaxation of a slab in our DFT code, 43 runs (72 to 128 atoms): 31 to 593 s each on 16 vCPUs (AMD EPYC, Intel Xeon).", "rev-vdW-DF2 single point on a slab in our DFT code, with a search for lower electronic states, 12 runs (72 to 128 atoms): 14 to 874 s each on 16 vCPUs (AMD EPYC, Intel Xeon).", "r²SCAN+rVV10 single point on a slab in our DFT code, with a search for lower electronic states, 11 runs (72 to 128 atoms): 73 to 424 s each on 16 vCPUs (AMD EPYC, Intel Xeon).", "optB88-vdW single point on a slab in our DFT code, with a search for lower electronic states, 11 runs (72 to 128 atoms): 31 to 134 s each on 16 vCPUs (AMD EPYC, Intel Xeon).", "RPBE single point on a slab in our DFT code, with a search for lower electronic states, 11 runs (72 to 128 atoms): 21 to 108 s each on 16 vCPUs (AMD EPYC, Intel Xeon).", "rev-vdW-DF2 force constants of an adsorbate by finite differences in our DFT code, 10 runs (76 to 128 atoms): 286 to 991 s each on 16 vCPUs (AMD EPYC, Intel Xeon)."]}